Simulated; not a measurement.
{"subject": "Diffusion of one Zn adatom on Ti(0001)", "series": ["Adatoms on Ti(0001), in which the adatom changes", "Zn adatoms on metals' close-packed faces, in which the substrate's metal changes"], "substrate": "The cell has Ti₆₄ and one adatom, in 11.60 × 11.60 Å at 60°, and is 22.2 Å high. It was cut from the hcp crystal (a = 2.901 Å in PBEsol, and r²SCAN+rVV10's c/a of 1.580), with close-packed rows along x, and its lowest 32 atoms are held. In PBEsol the slab's moments of over 0.3 μB are all parallel. The clean slab was relaxed in each semilocal method, also from one random shake, which found nothing lower by over 0.02 eV. No other reconstruction was tried, whatever the real face does.", "method": {"PBEsol": "Plane-wave PAW in the DFT code, with a cutoff of 420 eV (the middle of a smooth one), 3 × 3 k-points centred on Γ, Gaussian smearing of 0.15 eV extrapolated to zero, and a dipole correction. Spin is collinear, with a free moment. Each site and saddle is converged to 0.03 eV/Å on DFT's own forces, and each saddle's DFT curvature along its path is negative or nearly zero, unless a doubt says otherwise. Forces had an SCF tolerance of 1e-6 eV an atom, which is looser than the default. Each energy had the default, and the program's search for lower electronic states. In a magnetic slab that search keeps the order of the slab's moments.", "r²SCAN+rVV10": "Converged in the same way at its own lattice constant (+0.9%), with a cutoff of 450 eV. PBEsol's points didn't give its barriers, so it had a search of its own, from those paths.", "RPBE": "Converged in the same way at its own lattice constant (+2.3%), with a cutoff of 420 eV. Its points began at PBEsol's, and it had no search of its own for other sites or paths.", "search": "The learned potential PET-MAD-S v1.6.0 and then PET-OMAD-S v1.0.0, corrected to this case's 12 PBEsol points, proposed the structures. From 6 unlike places it found 1 site and traced 1 path between sites, and 6 exchanges with one surface atom, of which DFT followed the lowest if it came within about 0.6 eV of the hops. Every energy here is DFT's, but which sites a saddle joins, and the stability of each point in other directions, rest on that corrected potential. An exchange that DFT didn't follow can still end far below the adatom's lowest site.", "left_out": "The energies have no zero-point or thermal part, and no spin–orbit coupling. The cell is neutral, and the surface has no defects but those named."}, "known_errors": ["Against 87 measured barriers on flat faces, mostly of metals, r²SCAN+rVV10's median error is 26% (0.08 eV), more often too high than too low, which misses our mark of 20%. Between cases that share an adatom or a substrate and differ by over 0.1 eV, it has the right order in 169 of 186 pairs, with a mean error of 47% of the mean difference. The measurements have errors too, and those of different laboratories sometimes differ severalfold. On the 67 that all three have, the median errors are 25% in r²SCAN+rVV10, 26% in PBEsol and 19% in RPBE.", "Against 26 measured adsorption energies of metal atoms, nearly all on metals, r²SCAN+rVV10's median error is 26% (0.53 eV; always guessing the measured median gives 15%), and it binds too strongly in 21. That misses our mark of 10%.", "A harder search from other starts, begun on another potential, was made for 24 random cases of this sort. It changed none of 31 barriers by over 0.03 eV, and 2 more had a value in only one of the searches. Rearranged structures are only met by chance, and it met one over 0.1 eV below the usual search's lowest in 1 of those cases. In one its lowest site was 1.6 eV (20%) higher.", "In 15 random cases on flat metals, two more layers with a finer k-mesh and more vacuum changed barriers by a mean of 0.01 eV (2% of their mean size) and at most 0.03 eV, and adsorption energies by a mean of 0.04 eV (1% or less of their mean size) and at most 0.14 eV. In 1 case the larger cell gave no barrier. In one more the two cells' lowest sites were unlike structures, 2.8 eV apart.", "In 11 random cases on flat metals, a wider cell changed barriers by a mean of 0.01 eV (3% of their mean size) and at most 0.07 eV, and adsorption energies by a mean of 0.04 eV (1% of their mean size) and at most 0.11 eV. In one more the two cells' lowest sites were unlike structures, 1.1 eV apart."], "meanings": "An adsorption energy is from the clean slab and the free atom, and is negative where the atom binds. A barrier for hopping is the highest saddle on the lowest route that was found from the adatom's lowest site to a copy of it, less that site's energy. A structure counts as rearranged, and not as a site, if an atom of the slab has left its place, or if the adatom lies over 2 Å below where it would touch the slab from above (by covalent radii).", "doubts": ["Some of these results are doubtful; see the notes after them."], "energies_eV": {"barrier for hopping, in the easiest direction": {"PBEsol": 0.087, "r²SCAN+rVV10": 0.043, "RPBE": 0.098}, "adsorption energy": {"PBEsol": -1.865, "r²SCAN+rVV10": -1.707, "RPBE": -1.185}}, "agreement_between_methods": ["The barrier for hopping spans 0.055 eV among these 3 methods, or 72% of their mean size.", "The adsorption energy spans 0.680 eV among these 3 methods, or 43% of their mean size.", "They agree on the sign of each energy that more than one of them gives."], "rates_per_second": {"about": "At 25, 100, 250 and 400 °C, for crossing one copy of that saddle from the site that its barrier counts from, by transition-state theory with no tunnelling or recrossing. Every method takes PBEsol's prefactors, which treat the adatom alone, on a held slab, as a quantum harmonic oscillator. The prefactors haven't been checked against measurements, and an error of 0.1 eV in a barrier changes a rate 49-fold at 25 °C and 5.6-fold at 400 °C.", "hopping, in the easiest direction": {"prefactor": "2.4e12, 2.4e12, 2.4e12, 2.4e12 (from vibrations of 2.1, 2.1 and 4.5 THz at the site, and 1.9 and 4.5 THz across the saddle)", "note": "The barrier is under 3 kT from 25 °C in r²SCAN+rVV10, and from 100 °C in PBEsol, and from 250 °C in RPBE. The motion is then no longer by separate hops, and the rate is only a scale.", "PBEsol": "8.1e10, 1.6e11, 3.5e11, 5.3e11", "r²SCAN+rVV10": "4.5e11, 6.3e11, 9.2e11, 1.1e12", "RPBE": "5.3e10, 1.1e11, 2.7e11, 4.4e11", "fastest_over_slowest": "8.5, 5.5, 3.4, 2.6"}}, "routes_in_PBEsol": {"barrier for hopping, in the easiest direction": "Routes of this height span the whole plane. On the corrected potential one of them has 1 move, of 2.9 Å, and advances by (-1.4, -2.5) Å."}, "sites_and_saddles_in_PBEsol": {"lowest site": {"place": "an hcp hollow (above an atom of the second layer)", "nearest_neighbours_A": "3 Ti at 2.64", "height_over_the_clean_slab's_outermost_atom_A": 1.95, "most_displaced_atom_of_the_slab": "Ti, by 0.10 Å", "adatom's_Hirshfeld_moment_muB_along_the_top_layer's": 0.01, "change_in_the_work_function_eV": -0.13, "atoms_around_the_adatom_A": "Zn 0.00 0.00 0.00; Ti 0.01 1.68 -2.03; Ti -1.46 -0.86 -2.03; Ti 1.47 -0.86 -2.02; Ti -2.88 1.65 -1.86; Ti 2.89 1.65 -1.86; Ti 0.01 -3.35 -1.86; Ti 0.01 -0.02 -4.17"}, "saddle of the hop": {"energy_over_the_lowest_site_eV": 0.087, "place": "0.3 Å from an fcc hollow (above no atom of the second layer)", "nearest_neighbours_A": "1 Ti at 2.55, 1 Ti at 2.72, 1 Ti at 2.73", "height_over_the_clean_slab's_outermost_atom_A": 1.97, "most_displaced_atom_of_the_slab": "Ti, by 0.18 Å", "adatom's_Hirshfeld_moment_muB_along_the_top_layer's": 0.01, "change_in_the_work_function_eV": -0.13, "adatom's_rough_share_of_the_motion_along_the_path": 0.77, "atoms_around_the_adatom_A": "Zn 0.00 0.00 0.00; Ti 0.01 -1.39 -2.14; Ti -1.45 1.15 -2.00; Ti 1.47 1.15 -1.99; Ti -2.83 -1.32 -1.87; Ti 2.85 -1.32 -1.87; Ti 0.01 3.64 -1.91"}}, "in_the_other_searches": {"r²SCAN+rVV10": {"lowest site": {"place": "an hcp hollow (above an atom of the second layer)", "nearest_neighbours_A": "2 Ti at 2.63, 1 Ti at 2.64", "size_of_the_adatom's_moment_muB": 0.01}, "saddle of the easiest hop": {"place": "0.5 Å from an hcp hollow (above an atom of the second layer)", "nearest_neighbours_A": "1 Ti at 2.49, 2 Ti at 2.76", "size_of_the_adatom's_moment_muB": 0.0}}}, "clean_surface": {"work_function_eV": {"PBEsol": 4.47, "r²SCAN+rVV10": 4.04, "RPBE": 4.0}, "top_layer's_d_band_centre_from_the_Fermi_level_eV": {"PBEsol": {"Ti": 1.05}}, "largest_Hirshfeld_moment_of_an_atom_muB": {"PBEsol": 0.77, "r²SCAN+rVV10": 1.68, "RPBE": 1.19}}, "free_atom": {"moment_muB": {"PBEsol": 0.0, "r²SCAN+rVV10": 0.0, "RPBE": 0.0}}, "notes_on_the_results": {"doubts": ["For the lowest site, saddle of the hop and clean slab, the program warned in PBEsol that it couldn't confirm the electronic state as the lowest."]}, "run_times": ["r²SCAN+rVV10 relaxation of a bulk metal in the DFT code (2 atoms): 12 s on 8 vCPUs (AMD EPYC).", "r²SCAN+rVV10 relaxation of a clean slab (64 atoms): 1,138 s on 16 vCPUs (AMD EPYC).", "PBEsol relaxation of a bulk metal in the DFT code (2 atoms): 9 s on 8 vCPUs (AMD EPYC).", "PBEsol relaxation of a clean slab, 2 runs (64 atoms): 132 to 874 s each on 16 vCPUs (AMD EPYC).", "search for sites and paths on the learned potential PET-MAD-S v1.6.0 (65 atoms): 252 s on 8 vCPUs (Intel Xeon).", "PBEsol single points that steer the search in the DFT code, 3 runs (65 atoms): 172 to 547 s each on 16 vCPUs (AMD EPYC, Intel Xeon).", "search for sites and paths on the learned potential PET-OMAD-S v1.0.0, corrected to the DFT points so far, 8 runs (65 atoms): 68 to 349 s each on 8 vCPUs (AMD EPYC).", "PBEsol points that settle a minimum, and its search for lower states, in the DFT code, 2 runs (65 atoms): 1,647 to 2,047 s each on 16 vCPUs (AMD EPYC, Intel Xeon).", "PBEsol points that settle a saddle, and its search for lower states, in the DFT code (65 atoms): 2,689 s on 16 vCPUs (Intel Xeon).", "PBEsol single point of a clean slab, with the search for lower states, in the DFT code (64 atoms): 888 s on 16 vCPUs (AMD EPYC).", "PBEsol states of a free atom in the DFT code (1 atoms): 11 s on 8 vCPUs (AMD EPYC).", "PBEsol single points for the adatom's vibrations in the DFT code, 2 runs (65 atoms): 517 to 880 s each on 16 vCPUs (AMD EPYC 9755, Intel Xeon).", "r²SCAN+rVV10 single point of a clean slab, with the search for lower states, in the DFT code (64 atoms): 332 s on 16 vCPUs (AMD EPYC).", "r²SCAN+rVV10 states of a free atom in the DFT code (1 atoms): 23 s on 8 vCPUs (AMD EPYC).", "r²SCAN+rVV10 points that settle a minimum, and its search for lower states, in the DFT code, 3 runs (65 atoms): 420 to 1,185 s each on 16 vCPUs (AMD EPYC, Intel Xeon).", "r²SCAN+rVV10 points that settle a saddle, and its search for lower states, in the DFT code, 3 runs (65 atoms): 863 to 2,526 s each on 16 vCPUs (Intel Xeon).", "r²SCAN+rVV10 single points that steer the search in the DFT code, 2 runs (65 atoms): 97 to 720 s each on 16 vCPUs (AMD EPYC, Intel Xeon).", "RPBE relaxation of a bulk metal in the DFT code (2 atoms): 9 s on 8 vCPUs (AMD EPYC).", "RPBE relaxation of a clean slab, 2 runs (64 atoms): 93 to 278 s each on 16 vCPUs (AMD EPYC).", "RPBE single point of a clean slab, with the search for lower states, in the DFT code (64 atoms): 273 s on 16 vCPUs (AMD EPYC).", "RPBE states of a free atom in the DFT code (1 atoms): 7 s on 8 vCPUs (AMD EPYC).", "RPBE points that settle a minimum, and its search for lower states, in the DFT code (65 atoms): 1,161 s on 16 vCPUs (Intel Xeon).", "RPBE points that settle a saddle, and its search for lower states, in the DFT code (65 atoms): 1,294 s on 16 vCPUs (Intel Xeon)."]}